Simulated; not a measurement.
{"formula": "La4Ge2Te", "space_group": "I-42d", "property": "magnetic ground state among collinear orders", "method": {"name": "r²SCAN", "program": "dft", "known_error": "On metals with no moment on V to Ni or in an f shell in our tests, it told rightly whether a magnet has a net moment or is an antiferromagnet in 4 of 7, gave moments to 7 of 18 that have no magnetic order, and made weak magnets' moments several times too large. Its competing phases and elements may have used any of our builds. Put on one zero, their energies agreed within 0.13 meV per atom in nine of ten, but about one magnetic run in fifty ended in another state."}, "notes": ["The moments are spins alone, and a site's is that within a sphere whose radius is about 0.4 of its atom's shortest bond.", "The values with spin–orbit coupling rest on a further run, with no atom moved and the spins started along c. All the others leave it out.", "The polarisation is averaged over about 0.1 eV."], "caution": "Some of these results are doubtful; see the notes after them.", "values": {"magnetic_order": "ferromagnetic", "kind_of_order_is_decided_in_this_method": false, "net_moment_μB_per_formula_unit": 1.59, "magnetisation_T": 0.087, "site_moments_μB": {"La": 0.15}, "spin_polarisation_at_fermi_level_percent": 18, "with_spin_orbit": {"net_spin_moment_μB_per_formula_unit": 1.52}, "without_it_on_the_same_k_points": {"net_spin_moment_μB_per_formula_unit": 1.51}, "list_of_orders": [{"order": "parallel spins", "energy_meV_per_magnetic_atom": 0}, {"order": "no moments", "energy_meV_per_magnetic_atom": 3.9}]}, "structure": {"cell": {"a": 9.525, "c": 9.422}, "sites": [["La", "16e", 0.0706, 0.1747, 0.319], ["Ge", "8d", 0.3662, 0.25, 0.125], ["Te", "4a", 0, 0, 0]], "relaxed_in": "r²SCAN", "starting_structure": "a calculated one from the Alexandria database"}, "ground_state": {"method": "r²SCAN", "program": "dft", "energy_above_hull_meV_per_atom": 36}, "notes_on_the_results": {"notes": ["By their coarse meshes of k-points, the list's energies can be several meV off.", "The magnetic order is undecided, since the lowest states are too close to rank with confidence. One of them has no moments, and the values are for another. The pairs that Te bridges at over 140° are La–Te–La at 6.34 Å (157°). DFT often gives a metal weak moments that the real one lacks, so this one's may not be real.", "This is the lowest state found from eight collinear starts. The list's distances and energies, per La, are from rougher runs with fewer k-points, on the structure relaxed from parallel spins. With the two compared states relaxed and with the full k-points, the best other state lies 2.9 meV per La higher."]}}